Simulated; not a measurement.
{"formula": "GdIrIn", "space_group": "P-62m", "property": "relaxed structure and formation energy", "method": {"name": "r²SCAN", "program": "our DFT code", "known_error": "On alloys and other crystals with few anions or none in our tests, it missed measured formation enthalpies by 0.05 eV per atom and volumes by 1.5% on average. Its competing phases and elements may have used one too. Put on one zero, their energies agreed within 0.13 meV per atom in nine of ten, but about one magnetic run in fifty ended in another state."}, "notes": ["A learned potential took the relaxation's first steps, and DFT finished it. No distortion of lower symmetry was looked for, except any that an order of spins or orbitals brings, so the crystal may be unstable against one.", "The values with spin–orbit coupling rest on a further run, with no atom moved and the spins started along c. All the others leave it out. In our tests on six compounds, our DFT code and VASP differed by 0.01 eV per atom on average in the coupling's effect on the formation energy.", "The hull is built from a list of measured and predicted phases of these elements, in the same method. Most of those were relaxed by a learned potential and then loosely by DFT, which in a few left the potential's cell as it was.", "In our tests the cohesive energies of 22 transition metals missed by 0.4 eV per atom on average, and a compound carries its elements' errors in proportion.", "The states at the Fermi level are averaged over about 0.1 eV.", "A label such as Ir1 counts that element's sites, in the structure's order.", "The formation energy is relative to ferromagnetic hcp Gd, fcc Ir and tetragonal In.", "Our list of phases has no other structure of this formula, so none was compared.", "A non-collinear magnetic order, of which none was calculated, may be lower.", "r²SCAN can choose the wrong magnetic order in a metal."], "caution": "Some of these results are doubtful; see the notes after them.", "structure": {"cell": {"a": 7.487, "c": 3.995}, "sites": [["Gd", "3f", 0.4082, 0, 0], ["Ir", "1a", 0, 0, 0], ["Ir", "2d", "1/3", "2/3", 0.5], ["In", "3g", 0.7461, 0, 0.5]], "relaxed_in": "r²SCAN", "before_relaxation": {"source": "a calculated one from the Materials Project", "space_group": "P-62m", "cell": {"a": 7.485, "c": 4.01}, "sites": [["Gd", "3f", 0.4079, 0, 0], ["Ir", "1a", 0, 0, 0], ["Ir", "2d", "1/3", "2/3", 0.5], ["In", "3g", 0.7465, 0, 0.5]]}}, "values": {"formation_energy_eV_per_atom": -0.765, "energy_above_hull_meV_per_atom": 0, "cohesive_energy_eV_per_atom": 5.28, "band_gap_eV": 0.0, "states_at_fermi_level_per_eV_per_atom": 0.65, "unenhanced_sommerfeld_coefficient_mJ_per_K2_per_mol_of_atoms": 1.54, "density_g_per_cm3": 11.93, "volume_Å3_per_atom": 21.55, "magnetic_order": "antiferromagnetic", "kind_of_order_is_decided_in_this_method": false, "net_moment_μB_per_formula_unit": 0.0, "formation_energy_with_spin_orbit_eV_per_atom": -0.752, "band_gap_with_spin_orbit_eV": 0.0, "states_at_fermi_level_with_spin_orbit_per_eV_per_atom": 0.66, "dimensions_of_bonding": 3, "is_polar": false, "nearest_neighbours_Å": {"Ir–In": 2.76, "Gd–Ir": 3.02}, "neighbours": {"Gd": "5 Ir (4 at 3.02 and 1 at 3.06 Å) and 6 In (2 at 3.22 and 4 at 3.34 Å)", "Ir1": "6 In at 2.76 Å and 3 Gd at 3.06 Å", "Ir2": "3 In at 2.84 Å and 6 Gd at 3.02 Å", "In": "4 Ir (2 at 2.76 and 2 at 2.84 Å), 6 Gd (2 at 3.22 and 4 at 3.34 Å) and 2 In at 3.29 Å"}, "shortest_distances_of_other_pairs_Å": {"Gd–Gd": 3.93, "Ir–Ir": 4.0}, "lowest_mixture_of_other_formulas": [{"formula": "Gd3Ir2In4", "space_group": "P-6", "share_of_atoms": 0.75, "formation_energy_eV_per_atom": -0.729, "structure_is_from": "OQMD"}, {"formula": "GdIr2", "space_group": "Fd-3m", "share_of_atoms": 0.25, "formation_energy_eV_per_atom": -0.828}], "energy_above_that_mixture_meV_per_atom": -11}, "notes_on_the_results": {"notes": ["The relaxed crystal is itself among the listed phases, one from the Materials Project, and the Materials Project or the COD lists a sample in its space group.", "The magnetic order is undecided, since the lowest states are too close to rank with confidence."]}, "run_times": {"relaxation_and_ground_state": ["Our DFT code, r²SCAN single point, 6 runs (9 atoms, spin-polarised): from 20 s (54 k-points) to 90 s (576 k-points) on 4 vCPUs (AMD EPYC), summing to 4.7 min.", "Our DFT code, r²SCAN single point, 8 runs (18 atoms, spin-polarised): from 20 s (135 k-points, light settings) to 1.9 min (180 k-points, light settings) on 16 vCPUs, summing to 6.9 min.", "Our DFT code, r²SCAN relaxation, 4 runs (spin-polarised): from 24 s (9 atoms, 250 k-points, 5 steps) to 2.0 min (18 atoms, 288 k-points, 4 steps) on 16 vCPUs (AMD EPYC), summing to 3.5 min.", "Our DFT code, r²SCAN single point with band energies (18 atoms, 288 k-points, bands at 102 k-points, spin-polarised): 2.4 min on 16 vCPUs (AMD EPYC).", "Our DFT code, r²SCAN single point with density of states (18 atoms, 48 k-points, 384-point k-mesh for the density of states, spin-polarised): 53 s on 16 vCPUs (AMD EPYC).", "Our DFT code, r²SCAN+SOC single point with density of states (18 atoms, 48 k-points, 384-point k-mesh for the density of states): 10 min on 16 vCPUs (AMD EPYC).", "Together these used 6.7 vCPU-hours."]}}